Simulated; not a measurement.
{"series": "The resistivity of Zn in place of an atom in conductors for wiring", "what_changes": "the conductor, and the site in a compound", "about": "These values are gathered from the members' own records, and the series may have further members that aren't given here. A pair of members is compared in the methods that have both. The methods disagree on it if two put it in opposite orders, each by more than any stated margin, and it's otherwise too close to tell if one is within that margin. Signs are counted likewise. A percentage is null where the mean size is within the margin. Agreement between methods doesn't show that they're right.", "quantities": [{"quantity": "the added resistivity in the dilute limit, in µΩ·cm per at.%, as a mean over directions", "methods_and_checks": ["The cold residual resistivity of a lone relaxed defect, by plane-wave PAW DFT, with no spin–orbit coupling. This method passed its lab check on elemental metals. The main method differed from the measured residual resistivities of 67 solutes and vacancies, in 12 elemental metals, by 30% on average, where our limit for passing is 35%. The 6 vacancies were off by a factor of 1.6 on average (5 too high), and the 12 solutes in cobalt by a factor of 1.6 on average (11 too low). The worst was a magnetic solute, too low by a factor of 4.9 in r²SCAN, but within a quarter in three other functionals. The main method differed from 6 less certain values, among them Ru's only two, by a factor of 2.3 on average. We found no measurement for Rh, Ir or a compound."], "members": [{"member": "Cu: Zn on the Cu site", "r²SCAN": 0.263, "PBEsol": 0.256, "RPBE": 0.262, "LAK": 0.279}, {"member": "Al3Sc: Zn on the Al site", "r²SCAN": 1.21, "PBEsol": 1.16, "RPBE": 1.15, "LAK": 1.25}, {"member": "Al3Sc: Zn on the Sc site", "r²SCAN": 19.7, "PBEsol": 20.0, "RPBE": 18.7, "LAK": 18.2}, {"member": "CoSi2: Zn on the Co site", "r²SCAN": 2.72, "PBEsol": 2.63, "RPBE": 2.83, "LAK": 3.0}, {"member": "CoSi2: Zn on the Si site", "r²SCAN": 7.0, "PBEsol": 6.41, "RPBE": 6.64, "LAK": 7.56}, {"member": "CuAl2: Zn on the Al site", "r²SCAN": 0.798, "PBEsol": 0.71, "RPBE": 0.681, "LAK": 0.827}, {"member": "CuAl2: Zn on the Cu site", "r²SCAN": 0.33, "PBEsol": 0.29, "RPBE": 0.271, "LAK": 0.348}, {"member": "Ir: Zn on the Ir site", "r²SCAN": 3.93, "PBEsol": 3.9, "RPBE": 3.93, "LAK": 4.03}, {"member": "Mo: Zn on the Mo site", "r²SCAN": 5.4, "PBEsol": 5.11, "RPBE": 5.25, "LAK": 5.87}, {"member": "NiAl: Zn on the Al site", "r²SCAN": 0.409, "PBEsol": 0.388, "RPBE": 0.401, "LAK": 0.439}, {"member": "NiAl: Zn on the Ni site", "r²SCAN": 1.59, "PBEsol": 1.51, "RPBE": 1.52, "LAK": 1.72}, {"member": "NiSi: Zn on the Ni site", "r²SCAN": 6.15, "PBEsol": 5.73, "RPBE": 5.93, "LAK": 6.77}, {"member": "NiSi: Zn on the Si site", "r²SCAN": 3.52, "PBEsol": 3.33, "RPBE": 3.49, "LAK": 3.72}, {"member": "Rh: Zn on the Rh site", "r²SCAN": 3.05, "PBEsol": 3.09, "RPBE": 3.09, "LAK": 3.03}, {"member": "Ru: Zn on the Ru site", "r²SCAN": 6.4, "PBEsol": 6.45, "RPBE": 6.48, "LAK": 6.45}, {"member": "RuAl: Zn on the Al site", "r²SCAN": 1.83, "PBEsol": 1.74, "RPBE": 1.68, "LAK": 1.96}, {"member": "RuAl: Zn on the Ru site", "r²SCAN": 5.03, "PBEsol": 5.08, "RPBE": 5.19, "LAK": 5.04}, {"member": "Ta: Zn on the Ta site", "r²SCAN": 5.12, "PBEsol": 4.78, "RPBE": 5.11, "LAK": 6.02}, {"member": "TiSi2: Zn on the Si site", "r²SCAN": 7.95, "PBEsol": 7.73, "RPBE": 8.12, "LAK": 7.96}, {"member": "TiSi2: Zn on the Ti site", "r²SCAN": 35.8, "PBEsol": 36.9, "RPBE": 35.7, "LAK": 34.8}, {"member": "Al: Zn on the Al site", "r²SCAN": 0.269, "PBEsol": 0.221, "RPBE": 0.204, "LAK": 0.261}, {"member": "Co: Zn on the Co site"}, {"member": "Nb: Zn on the Nb site", "r²SCAN": 4.3, "PBEsol": 4.17, "RPBE": 4.3, "LAK": 4.61}, {"member": "W: Zn on the W site", "note": "Spin–orbit coupling, which these values lack, raises the small cell's by 35%.", "r²SCAN": 8.59, "PBEsol": 7.13, "RPBE": 7.9, "LAK": 14.6}, {"member": "Ag: Zn on the Ag site", "r²SCAN": 0.659, "PBEsol": 0.586, "RPBE": 0.681, "LAK": 0.842}, {"member": "Au: Zn on the Au site", "note": "Spin–orbit coupling, which these values lack, raises the small cell's by 19%.", "r²SCAN": 0.733, "PBEsol": 0.758, "RPBE": 0.706, "LAK": 0.688}, {"member": "Ni: Zn on the Ni site"}, {"member": "Pd: Zn on the Pd site"}, {"member": "Pt: Zn on the Pt site"}, {"member": "V: Zn on the V site"}]}]}